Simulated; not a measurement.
{"material": "amorphous HfO₂", "defect": "Mg in place of Hf", "method": "These results are calculated by density functional theory, in the hybrid HSE06 unless a key names another functional. The film is modelled by 6 periodic cells, with no surface, which were chosen from 12 for a low energy and a wide gap. First the learned potential PET-MAD-S 1.6 quenched them from the melt at about 70 K/ps, with springs to keep hot anions from pairing. r²SCAN then aged each by keeping whichever of over 100 local disturbances lowered it, and r²SCAN+rVV10 relaxed it to zero stress. Plain r²SCAN then relaxed its atoms once more. Each site is a random Hf atom of a cell. The film only relaxes about the defect, and isn't melted or annealed with it, so an impurity that was there during growth may be bonded otherwise. Our plane-wave PAW DFT code relaxed each charge at fixed volume and spin, first in r²SCAN (500 eV) from distorted starts and from the neighbouring charges' structures, and then in HSE06 (450 eV) from the best of those, at Γ. Spin–orbit coupling and zero-point motion are left out. Charged cells have Kumagai and Oba's correction, and vertical levels that of Gake et al., both in our own code, with the film's dielectric constants from perturbation theory in r²SCAN, at Γ in one to three of its cells.", "known_error": "In our tests, mostly on vacancies, H and main-group guests in oxides and nitrides, a site's thermodynamic level in HSE06 moved by 0.05 eV in VASP at the same structures (root mean square), by 0.2 in a cell four times as large, and by 0.2 with 60% more starts, which moved a mean of six sites by 0.1. Most hardly moved, and a few by 1 eV or more. Those starts moved HSE06's vertical levels by 0.4 eV, and formation energies in both HSE06 and r²SCAN by 0.2, apart from two sites in Si₃N₄. Where we compared them, HSE06's gaps of such cells lay from about 1.5 eV under measured ones (SiO₂ and AlN) to about 1 over (Nb₂O₅), so whether a level near an edge is in a real film's gap isn't settled.", "check_against_measurements": "In HSE06, eleven vertical levels in amorphous oxides were 0.9 eV from measured absorption, photoemission and detrapping energies (root mean square), which misses our bar of 0.6, though an absorption also has the attraction that these leave out. The error in a change was 1.2 eV, against 2.1 for predicting none. HSE06's thermodynamic levels in two silicate glasses failed against redox potentials in melts: under 80% of pairs were in order, and changes were worse than predicting none. A melt compensates each charge and these cells don't, and the errors follow the defect's charge, by about 1 eV for each unit.", "definitions": "A level is the Fermi level at which two relaxed charges are equal in energy, whatever barrier lies between them. A vertical level keeps the atoms of its first charge, and has no attraction between electron and hole. Each method's edges are its own highest filled and lowest empty levels of the same cell with nothing added. They can be tail states, and they and the film's own traps can lie on the miscoordinated atoms that a fast quench leaves. U is the level at which a charge gains an electron less that at which it loses one. It is given only at sites where every carrier is on or beside the defect, and the spin on the Mg changes in both steps with no bond between anions made or broken, so its mean needn't be the difference of the mean levels. A carrier counts as spread if under about half of it lies in a sphere of 15 atoms' volume. So small a cell can't hold a shallow, hydrogen-like state. A state with no unpaired electron is spin-restricted. Each method has its own state of each charge, which is the lowest that it found, except that one with a spread carrier has to be 0.7 eV lower to count, and one with a carrier trapped elsewhere 0.5 eV. Charges that weren't tried can be lower, as the film itself can trap further carriers. A bond is any contact within 0.45 Å of the covalent radii's sum that no third atom bridges at over 80°. Formation energies have the Fermi level at the method's own valence edge, and exchange atoms with hcp Mg and hcp Hf. They leave out what the glass itself gained, where undoing the defect shows a gain. If the Mg held all the change, its formal valence would be the charge plus 4. An atom's spin or share is that in its Voronoi cell.", "charges_tried": ["0", "−1", "−2"], "site": "6 of 6", "place_angstrom": [7.9, 4.55, 2.11], "bonds_of_the_Hf_that_was_there_in_r2scan": "O at 1.95, O at 2.00, O at 2.07, O at 2.13, O at 2.34, O at 2.35, O at 2.41 Å", "the_host_cells_atoms_by_number_of_bonds_in_r2scan": {"Hf": {"5": 1, "6": 12, "7": 19, "8": 4}, "O": {"2": 3, "3": 42, "4": 25, "5": 2}}, "structure_before_relaxing_made_from_the_r2scan_host": {"lattice_angstrom": [[11.318, 0.218, -0.187], [0.216, 10.967, -0.018], [-0.187, -0.018, 10.689]], "positions_angstrom": {"Hf1": [10.1, 7.27, 6.88], "Hf2": [10.08, 7.34, -0.16], "Hf3": [4.22, 4.71, 1.27], "Hf4": [3.18, 8.56, 7.41], "Hf5": [4.3, 5.72, 5.97], "Hf6": [0.74, 1.91, 9.26], "Hf7": [3.31, 7.65, 10.53], "Hf8": [9.92, 6.94, 3.65], "Hf9": [4.31, 1.42, 3.61], "Hf10": [8.03, 4.73, 6.18], "Hf11": [7.99, 10.23, 10.1], "Hf12": [1.18, 5.61, 9.34], "Hf13": [7.8, 1.91, 4.42], "Hf14": [5.63, 3.45, 8.88], "Hf15": [8.94, 9.8, 5.06], "Hf16": [10.22, 3.78, 3.94], "Hf17": [-0.33, 9.79, 8.67], "Hf18": [8.78, 4.35, 9.51], "Hf19": [6.71, 10.39, 2.45], "Hf20": [6.57, 7.14, 8.35], "Hf21": [2.04, 3.28, 3.38], "Hf22": [1.45, 6.5, 2.17], "Hf23": [1.15, 5.49, 5.66], "Hf24": [3.75, 8.6, 3.21], "Hf25": [6.62, 7.55, 4.53], "Hf26": [10.22, 2.08, 1.03], "Hf27": [1.9, 0.21, 1.03], "Hf28": [3.78, 1.9, 6.77], "Hf29": [4.54, -0.04, 9.56], "Hf30": [0.54, 1.5, 5.99], "Hf31": [6.94, 7.34, 1.05], "Hf32": [6.18, 10.42, 6.59], "Hf33": [1.08, 9.06, 5.13], "Hf34": [10.05, 9.96, 1.89], "Hf35": [8.76, 1.84, 7.6], "O36": [9.69, 5.17, 2.56], "O37": [3.11, 9.21, 5.15], "O38": [9.78, 5.43, 5.28], "O39": [1.72, 8.12, 3.36], "O40": [7.88, 0.41, 6.14], "O41": [3.01, 9.28, 1.21], "O42": [3.91, 9.16, 9.28], "O43": [-0.02, 0.03, 1.91], "O44": [1.46, 3.71, 9.03], "O45": [4.67, 6.93, 7.61], "O46": [5.22, 1.12, 5.49], "O47": [6.82, 5.11, 8.75], "O48": [8.09, 9.11, 1.48], "O49": [5.84, 8.35, 2.53], "O50": [0.67, 3.43, 5.29], "O51": [7.43, 2.56, 8.99], "O52": [6.85, 9.63, 4.55], "O53": [2.89, 4.73, 4.82], "O54": [10.83, 1.2, 7.48], "O55": [6.56, 8.44, 6.69], "O56": [8.64, 3.49, 0.59], "O57": [6.64, 10.46, 8.54], "O58": [4.18, 3.32, 2.84], "O59": [8.41, 6.46, 7.53], "O60": [6.31, 1.42, 3.07], "O61": [10.65, 7.96, 8.67], "O62": [4.65, 7.15, 4.48], "O63": [10.56, 7.67, 1.81], "O64": [8.84, 0.55, 0.82], "O65": [4.28, 10.51, 7.26], "O66": [7.81, 4.04, 4.18], "O67": [8.43, 6.07, 0.42], "O68": [6.09, 5.48, 1.71], "O69": [6.28, 10.68, 0.41], "O70": [13.85, 1.58, 2.38], "O71": [8.97, 2.56, 2.78], "O72": [8.68, 7.77, 5.19], "O73": [9.27, 3.87, 7.57], "O74": [4.69, 10.48, 3.01], "O75": [0.48, 5.53, 3.71], "O76": [0.31, 5.68, 7.47], "O77": [3.1, 5.57, 10.33], "O78": [8.67, 10.98, 3.39], "O79": [-0.68, 5.29, -0.74], "O80": [1.95, 1.55, 7.47], "O81": [4.43, 3.86, 7.11], "O82": [10.03, 2.55, 9.59], "O83": [2.17, 4.61, 1.87], "O84": [4.95, 3.51, 10.67], "O85": [4.87, 1.65, 8.45], "O86": [10.4, 9.15, 3.78], "O87": [9.76, 2.22, 5.3], "O88": [2.78, 1.97, 4.98], "O89": [3.51, 6.84, 1.9], "O90": [2.57, 6.8, 6.28], "O91": [0.65, 10.94, 4.84], "O92": [10.21, 9.42, -0.15], "O93": [1.0, 6.91, 0.3], "O94": [5.38, 7.29, 10.3], "O95": [8.98, 0.03, 8.69], "O96": [7.32, 2.83, 6.29], "O97": [11.37, 7.46, 5.24], "O98": [12.01, 2.19, 11.05], "O99": [2.2, 7.41, 8.86], "O100": [10.13, 9.39, 6.61], "O101": [0.15, 2.76, 2.81], "O102": [7.8, 8.15, 9.74], "O103": [3.03, 0.9, 10.38], "O104": [7.86, 6.76, 3.06], "O105": [1.33, 9.34, 7.2], "O106": [0.72, -0.22, 9.83], "O107": [6.39, 5.84, 5.77], "Mg108": [7.9, 4.55, 2.11]}}, "gap_in_hse06_ev": 5.61, "gap_in_r2scan_ev": 4.49, "levels": [{"charges": "0/−1", "above_valence_edge_in_hse06_ev": 2.5, "below_conduction_edge_in_hse06_ev": 3.11, "above_valence_edge_in_r2scan_ev": 1.5, "notes_on_hse06": ["Here a carrier lies mainly on the film's atoms beyond the defect's first neighbours at charge 0, in a trap that the film has anyway or that the defect made."]}, {"charges": "−1/−2", "above_valence_edge_in_hse06_ev": 1.09, "below_conduction_edge_in_hse06_ev": 4.52, "above_valence_edge_in_r2scan_ev": 0.47, "notes_on_hse06": ["Here the spin changes on the atoms beside the Mg, and hardly on the Mg itself."]}, {"charges": "0/−2", "above_valence_edge_in_hse06_ev": 1.8, "below_conduction_edge_in_hse06_ev": 3.81, "above_valence_edge_in_r2scan_ev": 0.99, "notes_on_hse06": ["Here a carrier lies mainly on the film's atoms beyond the defect's first neighbours at charge 0, in a trap that the film has anyway or that the defect made."]}], "vertical_levels": [{"from_charge": "−1", "to_charge": "−2", "above_valence_edge_in_hse06_ev": 2.58, "below_conduction_edge_in_hse06_ev": 3.03}], "states_in_hse06": [{"charge": "0", "unpaired_electrons": 0, "carriers": "some trapped elsewhere in the film", "lowest_of_the_charges_tried_at_fermi_levels": "below 1.80 eV", "formation_energy_in_r2scan_ev": 5.48, "bonds_of_the_added_Mg": "O at 1.99, O at 2.02, O at 2.02, O at 2.16, O at 2.23 Å", "new_bonds_between_anions": ["O82–O98 at 1.47 Å"], "trapped_pairs": [{"what": "two holes, in a new bond", "mainly_on": [{"atom": "O82", "from_the_added_atom_angstrom": 4.6, "bonds": "O at 1.47, Hf at 2.14, Hf at 2.19, Hf at 2.81 Å"}, {"atom": "O98", "from_the_added_atom_angstrom": 4.8, "bonds": "O at 1.47, Hf at 2.16, Hf at 2.17, Hf at 2.69 Å"}]}], "other_minima": [{"uncorrected_energy_over_this_in_hse06_ev": 0.83, "unpaired_electrons": 0, "carriers": "on or beside the defect"}], "unpaired_electrons_tried_in_either_method": [0, 2], "starts": {"HSE06": 5, "r²SCAN": 15}, "largest_force_ev_per_angstrom": 0.032, "relaxed_positions_of_atoms_that_moved_over_0.15_angstrom": {"Hf2": [10.31, 7.36, -0.17], "Hf5": [4.37, 5.81, 6.07], "Hf6": [1.17, 1.77, 9.09], "Hf11": [7.88, 10.34, 10.02], "Hf12": [1.3, 5.52, 9.35], "Hf14": [5.74, 3.35, 8.93], "Hf18": [8.77, 4.55, 9.54], "Hf26": [10.06, 2.12, 1.18], "Hf27": [1.84, 0.08, 1.0], "Hf28": [3.7, 2.48, 6.52], "Hf29": [4.45, 0.03, 9.38], "O42": [3.73, 9.24, 9.38], "O44": [1.69, 3.65, 8.85], "O45": [4.71, 7.09, 7.6], "O46": [5.04, 1.31, 5.49], "O48": [8.02, 9.17, 1.33], "O51": [7.57, 2.52, 9.05], "O53": [2.98, 4.36, 5.38], "O56": [8.84, 3.62, 0.56], "O57": [6.59, 10.84, 8.45], "O59": [8.51, 6.39, 7.63], "O63": [10.69, 7.59, 1.83], "O65": [4.32, 10.29, 7.31], "O67": [8.54, 6.36, 0.09], "O69": [6.16, 10.79, 0.31], "O70": [13.81, 1.7, 2.1], "O75": [0.71, 5.34, 3.73], "O79": [-0.53, 5.27, -0.73], "O80": [2.06, 1.55, 7.25], "O81": [4.71, 4.13, 7.25], "O82": [10.63, 2.48, 9.85], "O85": [4.59, 1.8, 8.26], "O88": [2.61, 1.87, 4.79], "O93": [1.15, 6.91, 0.28], "O98": [11.72, 2.56, 10.84], "O99": [2.28, 7.29, 8.84], "O102": [7.62, 8.47, 9.39], "O103": [2.81, 0.98, 10.18], "O104": [7.9, 7.07, 3.08], "O107": [6.48, 5.95, 5.89], "Mg108": [7.87, 4.35, 2.17]}}, {"charge": "−1", "unpaired_electrons": 1, "carriers": "on or beside the defect", "formation_energy_in_r2scan_ev": 6.98, "correction_included_in_hse06_ev": 0.34, "bonds_of_the_added_Mg": "O at 1.95, O at 2.04, O at 2.06, O at 2.11, O at 2.19 Å", "atoms_with_most_spin": [{"atom": "O36", "spin": 0.77, "from_the_added_atom_angstrom": 2.1, "bonds": "Mg at 2.06, Hf at 2.14, Hf at 2.15 Å"}, {"atom": "O104", "spin": 0.14, "from_the_added_atom_angstrom": 3.0, "bonds": "Hf at 2.06, Hf at 2.08, Hf at 2.15 Å"}], "other_minima": [{"uncorrected_energy_over_this_in_hse06_ev": -0.25, "unpaired_electrons": 1, "carriers": "some trapped elsewhere in the film"}, {"uncorrected_energy_over_this_in_hse06_ev": 0.12, "unpaired_electrons": 1}], "unpaired_electrons_tried_in_either_method": [1], "starts": {"HSE06": 4, "r²SCAN": 10}, "largest_force_ev_per_angstrom": 0.025, "relaxed_positions_of_atoms_that_moved_over_0.15_angstrom": {"Hf31": [6.95, 7.08, 1.24], "O36": [9.29, 5.24, 2.59], "O56": [8.81, 3.59, 0.66], "O67": [8.39, 6.22, 0.08], "O68": [6.13, 5.34, 1.82], "O71": [8.97, 2.41, 2.85], "O75": [0.34, 5.52, 3.62], "O101": [0.05, 2.89, 2.74], "O102": [7.96, 8.32, 9.41], "O104": [7.89, 6.92, 3.17], "Mg108": [7.67, 4.04, 2.18]}}, {"charge": "−2", "unpaired_electrons": 0, "lowest_of_the_charges_tried_at_fermi_levels": "above 1.80 eV", "formation_energy_in_r2scan_ev": 7.45, "correction_included_in_hse06_ev": 0.86, "bonds_of_the_added_Mg": "O at 1.97, O at 1.97, O at 2.04, O at 2.09, O at 2.37 Å", "unpaired_electrons_tried_in_either_method": [0], "starts": {"HSE06": 2, "r²SCAN": 9}, "largest_force_ev_per_angstrom": 0.029, "relaxed_positions_of_atoms_that_moved_over_0.15_angstrom": {"Hf31": [6.95, 7.16, 1.2], "O36": [9.47, 5.2, 2.64], "O48": [8.05, 9.09, 1.33], "O67": [8.42, 6.2, 0.15], "O71": [9.04, 2.37, 2.87], "O78": [8.62, 10.85, 3.34], "O102": [7.91, 8.31, 9.44], "O104": [7.86, 7.05, 3.12], "Mg108": [7.79, 4.27, 2.2]}}]}